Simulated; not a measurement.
{"formula": "CrTiS3", "space_group": "R-3", "property": "electric field gradients and quadrupole couplings", "method": {"name": "r²SCAN", "program": "dft", "known_error": "In our tests on 74 crystals, none a known magnet or with a U, 83 quadrupole couplings lay typically 10% from the measured ones, but small ones can be far off, and in four salts with nearly degenerate d orbitals Fe's Mössbauer splittings were mostly 1.6 to 3 times too large."}, "notes": ["The gradients are for atoms at rest. Vzz is the tensor's principal value of largest size. A coupling is the size of eQVzz/h, for the isotope's tabulated quadrupole moment Q (Stone, IAEA, INDC(NDS)-0833, 2021).", "The gradients are those of the magnetic state, whose order, uneven filling of the orbitals or slight distortion can give a site a gradient or an asymmetry that the structure's symmetry forbids. Where it makes a site's atoms differ, the largest is given. An NQR line leaves out the hyperfine field of that order, which would split it.", "The remaining notes are on the crystal's structure and ground state.", "Without a U, r²SCAN can turn an insulating sulfide or selenide with moments into a metal, as r²SCAN did GaV₄S₈ in our tests, though most such metals had no gap in HSE06 either.", "r²SCAN can give a metal moments that are too large, or that the real one lacks, and can choose the wrong order."], "caution": "Some of these results are doubtful; see the notes after them.", "structure": {"cell": {"a": 6.037, "c": 16.821}, "sites": [["Cr", "6c", 0, 0, 0.1583], ["Ti", "6c", 0, 0, 0.3417], ["S", "18f", 0.0042, 0.3197, 0.7513]], "relaxed_in": "r²SCAN", "starting_structure": "a calculated one from the Alexandria database"}, "values": {"sites": {"Cr": {"Vzz_1e21_V_per_m2": -0.01}, "Ti": {"Vzz_1e21_V_per_m2": 0.4, "asymmetry": 0.0, "Vzz_axis": "along c", "isotope": "49Ti", "quadrupole_coupling_size_MHz": 2.4, "highest_NQR_line_MHz": 0.515}, "S": {"Vzz_1e21_V_per_m2": -4.58, "asymmetry": 0.07, "isotope": "33S", "quadrupole_coupling_size_MHz": 7.69, "highest_NQR_line_MHz": 3.85}}}, "ground_state": {"method": "r²SCAN", "program": "dft", "energy_above_hull_meV_per_atom": 36, "magnetic_order": "ferromagnetic"}, "notes_on_the_results": {"notes": ["At Cr and S, a coarser mesh of k-points may change the gradient by up to a quarter, or by 0.04 × 10²¹ V/m² where it is small.", "At Cr the asymmetry comes out as 0.00, and 53Cr's coupling and highest NQR line as 0.053 and 0.027 MHz. Only Vzz is given as a value, and it shows only that the gradient is near zero, since in a metal so small a one may be mostly the k-mesh's noise.", "The remaining notes are on the crystal's structure and ground state.", "The Ti ions lie on a symmetry axis and, by a rough count from the net moment, may have their d level partly filled, and no run started from a Jahn–Teller distortion that alternates from ion to ion. So r²SCAN could have missed a gap that needs such a distortion, or an order of the orbitals or charges."]}, "run_times": {"this_property": ["r²SCAN single point with electric field gradients, 2 runs (10 atoms, spin-polarised): 22 s (11×11×11 k-mesh) and 43 s (2,646 k-points) on 16 vCPUs (AMD EPYC)."]}}